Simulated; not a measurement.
{"formula": "TbBiBr6", "space_group": "C2", "property": "effective masses", "method": {"name": "r²SCAN+rVV10 without spin–orbit coupling or phonons, as the bare bands' conductivity masses, averaged over each edge's carriers at 300 K", "program": "Our DFT code and BoltzTraP2 26.3.1", "known_error": "Without spin–orbit coupling, masses in compounds of Tl, Pb, Bi, Po or At can be far off, and in our tests on two lead chalcogenides were about four times the measured ones or more."}, "notes": ["The layers lie in the ab plane.", "A carrier's mass is the harmonic mean over directions.", "The distance to the next band is the least at one k-point, among the states within 0.1 eV of the edge.", "Spin–orbit coupling on its heavy atoms can change the masses markedly.", "Real 4f levels, which are left out, can lie within the gap, and then take the place of a band edge.", "Coordinates of k are in the reciprocal axes of the conventional cell.", "The remaining notes are on the crystal's structure and ground state.", "Tb is calculated as trivalent, with its 4f electrons held in the core, so their moment and levels are left out. Its PAW file is pslibrary's, regenerated with an added f projector that was set by agreement with VASP.", "Without spin–orbit coupling, the gap in r²SCAN+rVV10 of a compound of Pb, Bi or Po can be far wider than the real one, as it is in PbTe and Bi₂Te₃.", "With spin–orbit coupling a gap in r²SCAN+rVV10 is usually too narrow, so it needn't be nearer the real one than the gap without.", "The ground state's values with spin–orbit coupling are our DFT code's without it, plus the changes that VASP finds in r²SCAN, since our DFT code can't add it with our PAW files that hold 4f electrons in the core."], "caution": "Some of these results are doubtful; see the notes after them.", "structure": {"cell": {"a": 7.132, "b": 12.337, "c": 6.779, "beta": 110.38}, "sites": [["Tb", "2a", 0, 0, 0], ["Bi", "2a", 0, 0.6673, 0], ["Br", "4c", 0.2413, 0.0032, 0.7493], ["Br", "4c", 0.2375, 0.8369, 0.2573], ["Br", "4c", 0.2499, 0.6603, 0.748]], "relaxed_in": "r²SCAN+rVV10", "starting_structure": "a calculated one from the Open Quantum Materials Database"}, "values": {"electron_mass_mₑ": 2.0, "electron_masses_by_direction_mₑ": {"along [101]": 0.99, "along b": 3.3, "at 3° from [10−1]": 4.8}, "electron_mass_within_layers_mₑ": 2.5, "electron_density_of_states_mass_mₑ": 4.5, "effective_density_of_conduction_states_at_300_K_per_cm3": 2.4e+20, "conduction_bottom_at": "zone-boundary point k = (0.5, 0.5, −0.5)", "distance_to_the_next_conduction_band_eV": 0.04, "hole_mass_mₑ": 2.0, "hole_masses_by_direction_mₑ": {"at 3° from the normal to the bc plane": 1.3, "at 3° from c": 2.4, "along b": 3.0}, "hole_mass_within_layers_mₑ": 1.9, "hole_density_of_states_mass_mₑ": 4.8, "effective_density_of_valence_states_at_300_K_per_cm3": 2.6e+20, "valence_top_at": "near k = (0.21, 0.2, 0.21)", "distance_to_the_next_valence_band_eV": 0.19}, "ground_state": {"method": "r²SCAN+rVV10", "program": "our DFT code", "energy_above_hull_meV_per_atom": 7, "magnetic_order_without_4f_moments": "none"}, "notes_on_the_results": {"notes": ["HSE06 puts the valence top near k = (0.22, 0, 0.24), so the holes' masses may differ from these.", "The remaining notes are on the crystal's structure and ground state.", "The ground state's band edges weren't searched for again with spin–orbit coupling, so its gap with that may be too wide."]}, "run_times": {"this_property": ["Our DFT code, r²SCAN+rVV10 single point with band energies, 5 runs (8 atoms, 36 k-points): from 11 s (bands at 63 k-points) to 30 s (bands at 320 k-points) on 16 vCPUs (Intel Xeon), summing to 99 s.", "Our DFT code, r²SCAN+rVV10 single point with band energies (8 atoms, 36 k-points, bands at 1 k-point): 10 s on 4 vCPUs (Intel Xeon).", "BoltzTraP2, band interpolation and Boltzmann transport (8 atoms, 5 bands, 576 irreducible k-points): 5 s on 4 vCPUs (Intel Xeon).", "Together these used 27 vCPU-minutes."]}}